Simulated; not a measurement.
{"formula": "Nb12PtSn3", "space_group": "Pmmm", "property": "orbital make-up of the electronic states", "method": {"name": "r²SCAN, with Löwdin's projections of the states", "program": "our DFT code", "known_error": "In our tests on 61 crystals, our DFT code and VASP agreed within 0.05 eV on a centre and 1 point on a share nine times in ten, but another choice of orbitals often changes a share by 10 to 60% of itself, and typically moves a centre by 0.1 eV, or by 0.3 for an early metal's d and 0.7 for a metal's p."}, "notes": ["Our DFT code projects the states on free atoms' orbitals, made orthogonal by Löwdin's method, and our own script averages over energy, so counts and shares are approximate.", "A shell's centre is the mean energy of the middle 80% of its filled states, over all its element's atoms, and its marks are the means around their 10% and 90% points. Its count includes its share of the bonds, so a formally empty shell has one too.", "Energies are from the Fermi level, and states are counted down to −12 eV, or −17 for Nb 4d, Sn 5s and Sn 5p. A shell may have gaps between its marks, so its centre is a mean and needn't be a level. Weight in a distant band can pull a mark far out, and the centre too.", "Densities of states are of both spins, and are converged to about 5%, except beside narrow peaks and in dips. Those at the Fermi level are averaged over about 0.1 eV, so beside a steep edge they take in its tail.", "The rest of the states lies in shells that aren't named, such as most elements' outer s, or in no orbital, as between the atoms. Most metals' empty p shells aren't projected on, so their neighbours' counts and shares take in part of that weight.", "These states are calculated without spin–orbit coupling, which would split Pt 5d and Sn 5p."], "values": {"filled_shells": {"Nb 4d": {"electrons_per_atom": 4.3, "centre_eV": -1.99, "lower_mark_eV": -4.4, "upper_mark_eV": -0.4}, "Pt 5d": {"electrons_per_atom": 8.7, "centre_eV": -4.34, "lower_mark_eV": -5.0, "upper_mark_eV": -2.4}, "Sn 5s": {"electrons_per_atom": 1.2, "centre_eV": -8.5, "lower_mark_eV": -9.1, "upper_mark_eV": -5.6}, "Sn 5p": {"electrons_per_atom": 2.8, "centre_eV": -3.37, "lower_mark_eV": -4.9, "upper_mark_eV": -1.2}}, "states_at_the_fermi_level_per_eV_per_atom": 1.06, "mean_states_per_eV_per_atom_in_ranges_from_the_fermi_level": {"−1.5 to 0 eV": 0.93, "−0.3 to 0 eV": 0.98, "0 to 0.3 eV": 1.09, "0 to 1.5 eV": 0.62}, "shares_at_the_fermi_level_percent": {"Nb 4d": 84, "Pt 5d": 4, "Sn 5p": 3, "the rest": 8}, "states_at_the_fermi_level_per_eV_per_atom_of_its_element": {"Nb 4d": 1.19, "Pt 5d": 0.6, "Sn 5s": 0.02, "Sn 5p": 0.19}}, "structure": {"cell": {"a": 5.24, "b": 5.272, "c": 10.587}, "sites": [["Nb", "2m", 0, 0.2564, 0], ["Nb", "2n", 0, 0.2428, 0.5], ["Nb", "2s", 0.5, 0, 0.1168], ["Nb", "2s", 0.5, 0, 0.3703], ["Nb", "4x", 0.2519, 0.5, 0.2446], ["Pt", "1f", 0.5, 0.5, 0], ["Sn", "1h", 0.5, 0.5, 0.5], ["Sn", "2q", 0, 0, 0.2504]], "relaxed_in": "r²SCAN", "starting_structure": "a calculated one, made by putting other elements into a structure from the Materials Project or the Crystallography Open Database and relaxing it with the learned potential PET-OMat"}, "ground_state": {"method": "r²SCAN", "program": "our DFT code", "energy_above_hull_meV_per_atom": 10, "magnetic_order": "none"}, "notes_on_the_results": {"notes": ["Within 1.5 eV of the Fermi level the density of states, per eV and atom and averaged over about 0.1 eV, is highest (1.26) at −0.60 eV. It stays above half of that from −0.83 to +0.42 eV. Within 1.5 eV of the Fermi level it is lowest (0.41) at +0.75 eV."]}, "run_times": {"this_property": ["Our DFT code, r²SCAN single point with density of states (16 atoms, 196 k-points, 1,183-point k-mesh for the density of states): 53 s on 16 vCPUs (AMD EPYC)."]}}